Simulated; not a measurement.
{"series": "Dopants on 6.25% of the In sites of InN (2.0×10²¹ cm⁻³)", "what_changes": "the dopant", "about": "These values are gathered from the members' own records, and the series may have further members that aren't given here. A pair of members is compared in the methods that have both. The methods disagree on it if two put it in opposite orders, each by more than any stated margin, and it's otherwise too close to tell if one is within that margin. Signs are counted likewise. A percentage is null where the mean size is within the margin. Agreement between methods doesn't show that they're right.", "quantities": [{"quantity": "free electrons for each dopant, with holes negative", "methods_and_checks": ["Plane-wave PAW calculations in VASP 6.6.1 (our patched build) of ordered supercells with the undoped lattice, on r²SCAN's structures (with rVV10 in a layered host), with no spin–orbit coupling. Our own script unfolds their bands onto the host's."], "members": [{"member": "C", "note": "It lowers its site's symmetry to the point group m. Here the host is distorted throughout the cell, which changes its bands too. In HSE06 its carriers are neither clearly free nor clearly bound. In r²SCAN, TASK and LAK its effect on the Fermi level is uncertain. In HSE06 and r²SCAN a band edge isn't well defined. In r²SCAN, TASK and LAK it mixes so much with the band that its mass is rough.", "r²SCAN": 1.0, "TASK": 1.0, "LAK": 1.0}, {"member": "Si", "note": "In r²SCAN a band edge isn't well defined.", "HSE06": 1.0, "r²SCAN": 1.0, "TASK": 1.0, "LAK": 1.0}, {"member": "Ge", "note": "In r²SCAN a band edge isn't well defined.", "HSE06": 1.0, "r²SCAN": 1.0, "TASK": 1.0, "LAK": 1.0}, {"member": "Sn", "note": "In r²SCAN a band edge isn't well defined.", "HSE06": 1.0, "r²SCAN": 1.0, "TASK": 1.0, "LAK": 1.0}], "agreement": {"margin": 0.15, "all methods": {"on_each_member's_sign": {"agree": 4, "disagree": 0}, "on_each_pair's_order": {"agree": 0, "disagree": 0, "too_close_to_tell": 6}}, "TASK against r²SCAN": {"on_each_member's_sign": {"agree": 4, "disagree": 0}, "on_each_pair's_order": {"agree": 0, "disagree": 0, "too_close_to_tell": 6}, "mean_difference": 0.0, "mean_absolute_difference_as_percent_of_the_mean_size": 0.0, "mean_absolute_difference_in_changes_between_members_as_percent_of_their_mean_size": null}, "LAK against r²SCAN": {"on_each_member's_sign": {"agree": 4, "disagree": 0}, "on_each_pair's_order": {"agree": 0, "disagree": 0, "too_close_to_tell": 6}, "mean_difference": 0.0, "mean_absolute_difference_as_percent_of_the_mean_size": 0.0, "mean_absolute_difference_in_changes_between_members_as_percent_of_their_mean_size": null}, "HSE06 against r²SCAN": {"on_each_member's_sign": {"agree": 3, "disagree": 0}, "on_each_pair's_order": {"agree": 0, "disagree": 0, "too_close_to_tell": 3}, "mean_difference": 0.0, "mean_absolute_difference_as_percent_of_the_mean_size": 0.0, "mean_absolute_difference_in_changes_between_members_as_percent_of_their_mean_size": null}}}, {"quantity": "the change in the gap between the host's band edges, at the undoped lattice, in eV", "methods_and_checks": ["Plane-wave PAW calculations in VASP 6.6.1 (our patched build) of ordered supercells with the undoped lattice, on r²SCAN's structures (with rVV10 in a layered host), with no spin–orbit coupling. Our own script unfolds their bands onto the host's. None of these functionals has the carriers' dynamical screening, which narrows a real doped crystal's gap, and only the hybrid has part of their exchange. The gap's narrowing by carriers missed our check: for Si in β-Ga₂O₃ and Zn in GaAs, HSE06 gave only about 12% of that inferred from measurements, and the meta-GGAs about 5%. For 11 isovalent dopants in tetrahedral hosts and In₂O₃, HSE06's change of gap, with the lattice free, always had the measured sign, and a median error of 0.02 eV, or 18% (15 to 34% in the meta-GGAs). It missed our check on the differences between one host's dopants. The array's shape matters. For 147 dopants in two shapes of cell, scaled to one concentration, r²SCAN's change of gap differed by a median of 0.012 eV (28% of it), and for one in ten by over 0.04 eV, or more than its own size. The edges are the host's own, at Γ and at Γ, and each is the mean of any states that the dopant splits, at one k-point of the cell. Its own states, a split-off one or another valley may lie further into the gap."], "members": [{"member": "C", "note": "It lowers its site's symmetry to the point group m. Here the host is distorted throughout the cell, which changes its bands too. In HSE06 its carriers are neither clearly free nor clearly bound. In r²SCAN, TASK and LAK its effect on the Fermi level is uncertain. In HSE06 and r²SCAN a band edge isn't well defined. In r²SCAN, TASK and LAK it mixes so much with the band that its mass is rough.", "TASK": -0.146, "LAK": -0.126}, {"member": "Si", "note": "In r²SCAN a band edge isn't well defined.", "HSE06": -0.228, "TASK": -0.151, "LAK": -0.129}, {"member": "Ge", "note": "In r²SCAN a band edge isn't well defined.", "HSE06": -0.294, "TASK": -0.224, "LAK": -0.181}, {"member": "Sn", "note": "In r²SCAN a band edge isn't well defined.", "HSE06": -0.263, "TASK": -0.189, "LAK": -0.132}], "agreement": {"margin": 0.01, "all methods": {"on_each_member's_sign": {"agree": 4, "disagree": 0}, "on_each_pair's_order": {"agree": 3, "disagree": 0, "too_close_to_tell": 3}}, "LAK against TASK": {"on_each_member's_sign": {"agree": 4, "disagree": 0}, "on_each_pair's_order": {"agree": 3, "disagree": 0, "too_close_to_tell": 3}, "mean_difference": 0.0355, "mean_absolute_difference_as_percent_of_the_mean_size": 20.0, "mean_absolute_difference_in_changes_between_members_as_percent_of_their_mean_size": 48.5}, "HSE06 against TASK": {"on_each_member's_sign": {"agree": 3, "disagree": 0}, "on_each_pair's_order": {"agree": 3, "disagree": 0}, "mean_difference": -0.0737, "mean_absolute_difference_as_percent_of_the_mean_size": 39.2, "mean_absolute_difference_in_changes_between_members_as_percent_of_their_mean_size": 9.6}}}, {"quantity": "the Fermi level's depth into the conduction band, in eV", "methods_and_checks": ["Plane-wave PAW calculations in VASP 6.6.1 (our patched build) of ordered supercells with the undoped lattice, on r²SCAN's structures (with rVV10 in a layered host), with no spin–orbit coupling. Our own script unfolds their bands onto the host's. The rise of the absorption edge, or of the Fermi level over the valence edge, missed our check: for 10 donors in oxides and GaN, HSE06's was always above the measured one, by a median of 0.24 eV, or 82%, and the meta-GGAs' by 0.23 to 0.29 eV. It had the right order in 39 of the 41 pairs of one lab's samples that differ by over 0.05 eV. Between two shapes of cell, for 120 donors and acceptors in r²SCAN, the dopant's effect on the Fermi level differed by a median of 0.006 eV (2% of its depth), and for one in ten by over 0.04 eV (9%). Its effect on the mass differed by under 4% of the mass for nine in ten."], "members": [{"member": "C", "note": "It lowers its site's symmetry to the point group m. Here the host is distorted throughout the cell, which changes its bands too. In HSE06 its carriers are neither clearly free nor clearly bound. In r²SCAN, TASK and LAK its effect on the Fermi level is uncertain. In HSE06 and r²SCAN a band edge isn't well defined. In r²SCAN, TASK and LAK it mixes so much with the band that its mass is rough.", "TASK": 1.751, "LAK": 1.737}, {"member": "Si", "note": "In r²SCAN a band edge isn't well defined.", "HSE06": 2.057, "TASK": 1.965, "LAK": 1.922}, {"member": "Ge", "note": "In r²SCAN a band edge isn't well defined.", "HSE06": 2.166, "TASK": 2.083, "LAK": 2.027}, {"member": "Sn", "note": "In r²SCAN a band edge isn't well defined.", "HSE06": 2.166, "TASK": 2.078, "LAK": 2.023}], "agreement": {"margin": 0.03, "all methods": {"on_each_member's_sign": {"agree": 4, "disagree": 0}, "on_each_pair's_order": {"agree": 5, "disagree": 0, "too_close_to_tell": 1}}, "LAK against TASK": {"on_each_member's_sign": {"agree": 4, "disagree": 0}, "on_each_pair's_order": {"agree": 5, "disagree": 0, "too_close_to_tell": 1}, "mean_difference": -0.042, "mean_absolute_difference_as_percent_of_the_mean_size": 2.1, "mean_absolute_difference_in_changes_between_members_as_percent_of_their_mean_size": 12.4}, "HSE06 against TASK": {"on_each_member's_sign": {"agree": 3, "disagree": 0}, "on_each_pair's_order": {"agree": 2, "disagree": 0, "too_close_to_tell": 1}, "mean_difference": 0.0877, "mean_absolute_difference_as_percent_of_the_mean_size": 4.3, "mean_absolute_difference_in_changes_between_members_as_percent_of_their_mean_size": 7.6}}}, {"quantity": "the electrons' optical mass, in free electron masses", "methods_and_checks": ["Plane-wave PAW calculations in VASP 6.6.1 (our patched build) of ordered supercells with the undoped lattice, on r²SCAN's structures (with rVV10 in a layered host), with no spin–orbit coupling. Our own script unfolds their bands onto the host's. The masses missed our check against measured plasma energies: for 10 pairs of host and dopant, HSE06's median error was 32%, and the meta-GGAs' 19 to 34%. In HSE06, Mo in In₂O₃ got no mass, and counts as a miss. P in Ge was within 1%, Sn in In₂O₃ about 10% too light, C in GaAs 45% too heavy, and Nb in SrTiO₃ 65% too light. Two labs' masses for Al in ZnO themselves differ by a factor of 1.8. Between two shapes of cell, for 120 donors and acceptors in r²SCAN, the dopant's effect on the Fermi level differed by a median of 0.006 eV (2% of its depth), and for one in ten by over 0.04 eV (9%). Its effect on the mass differed by under 4% of the mass for nine in ten."], "members": [{"member": "C", "note": "It lowers its site's symmetry to the point group m. Here the host is distorted throughout the cell, which changes its bands too. In HSE06 its carriers are neither clearly free nor clearly bound. In r²SCAN, TASK and LAK its effect on the Fermi level is uncertain. In HSE06 and r²SCAN a band edge isn't well defined. In r²SCAN, TASK and LAK it mixes so much with the band that its mass is rough.", "r²SCAN": 0.673, "TASK": 0.63, "LAK": 0.65}, {"member": "Si", "note": "In r²SCAN a band edge isn't well defined.", "HSE06": 0.552, "r²SCAN": 0.622, "TASK": 0.57, "LAK": 0.606}, {"member": "Ge", "note": "In r²SCAN a band edge isn't well defined.", "HSE06": 0.515, "r²SCAN": 0.58, "TASK": 0.527, "LAK": 0.561}, {"member": "Sn", "note": "In r²SCAN a band edge isn't well defined.", "HSE06": 0.512, "r²SCAN": 0.576, "TASK": 0.525, "LAK": 0.555}], "agreement": {"margin": 0.05, "all methods": {"on_each_member's_sign": {"agree": 4, "disagree": 0}, "on_each_pair's_order": {"agree": 2, "disagree": 0, "too_close_to_tell": 4}}, "TASK against r²SCAN": {"on_each_member's_sign": {"agree": 4, "disagree": 0}, "on_each_pair's_order": {"agree": 3, "disagree": 0, "too_close_to_tell": 3}, "mean_difference": -0.0497, "mean_absolute_difference_as_percent_of_the_mean_size": 8.1, "mean_absolute_difference_in_changes_between_members_as_percent_of_their_mean_size": 9.3}, "LAK against r²SCAN": {"on_each_member's_sign": {"agree": 4, "disagree": 0}, "on_each_pair's_order": {"agree": 2, "disagree": 0, "too_close_to_tell": 4}, "mean_difference": -0.0197, "mean_absolute_difference_as_percent_of_the_mean_size": 3.2, "mean_absolute_difference_in_changes_between_members_as_percent_of_their_mean_size": 6.9}, "HSE06 against r²SCAN": {"on_each_member's_sign": {"agree": 3, "disagree": 0}, "on_each_pair's_order": {"agree": 0, "disagree": 0, "too_close_to_tell": 3}, "mean_difference": -0.0663, "mean_absolute_difference_as_percent_of_the_mean_size": 11.2, "mean_absolute_difference_in_changes_between_members_as_percent_of_their_mean_size": null}}}, {"quantity": "the electrons' optical mass over that of the undoped host's rigid bands with as many, less one, in %", "methods_and_checks": ["Plane-wave PAW calculations in VASP 6.6.1 (our patched build) of ordered supercells with the undoped lattice, on r²SCAN's structures (with rVV10 in a layered host), with no spin–orbit coupling. Our own script unfolds their bands onto the host's. Between two shapes of cell, for 120 donors and acceptors in r²SCAN, the dopant's effect on the Fermi level differed by a median of 0.006 eV (2% of its depth), and for one in ten by over 0.04 eV (9%). Its effect on the mass differed by under 4% of the mass for nine in ten."], "members": [{"member": "C", "note": "It lowers its site's symmetry to the point group m. Here the host is distorted throughout the cell, which changes its bands too. In HSE06 its carriers are neither clearly free nor clearly bound. In r²SCAN, TASK and LAK its effect on the Fermi level is uncertain. In HSE06 and r²SCAN a band edge isn't well defined. In r²SCAN, TASK and LAK it mixes so much with the band that its mass is rough.", "r²SCAN": 17.0, "TASK": 20.0, "LAK": 17.0}, {"member": "Si", "note": "In r²SCAN a band edge isn't well defined.", "HSE06": 6.0, "r²SCAN": 8.0, "TASK": 9.0, "LAK": 9.0}, {"member": "Ge", "note": "In r²SCAN a band edge isn't well defined.", "HSE06": -1.0, "r²SCAN": 1.0, "TASK": 1.0, "LAK": 1.0}, {"member": "Sn", "note": "In r²SCAN a band edge isn't well defined.", "HSE06": -2.0, "r²SCAN": 0.0, "TASK": 0.0, "LAK": 0.0}], "agreement": {"margin": 8.0, "all methods": {"on_each_member's_sign": {"agree": 1, "disagree": 0, "too_close_to_tell": 3}, "on_each_pair's_order": {"agree": 2, "disagree": 0, "too_close_to_tell": 4}}, "TASK against r²SCAN": {"on_each_member's_sign": {"agree": 1, "disagree": 0, "too_close_to_tell": 3}, "on_each_pair's_order": {"agree": 3, "disagree": 0, "too_close_to_tell": 3}, "mean_difference": 1.0, "mean_absolute_difference_as_percent_of_the_mean_size": null, "mean_absolute_difference_in_changes_between_members_as_percent_of_their_mean_size": 17.2}, "LAK against r²SCAN": {"on_each_member's_sign": {"agree": 1, "disagree": 0, "too_close_to_tell": 3}, "on_each_pair's_order": {"agree": 2, "disagree": 0, "too_close_to_tell": 4}, "mean_difference": 0.25, "mean_absolute_difference_as_percent_of_the_mean_size": null, "mean_absolute_difference_in_changes_between_members_as_percent_of_their_mean_size": 5.2}, "HSE06 against r²SCAN": {"on_each_member's_sign": {"agree": 0, "disagree": 0, "too_close_to_tell": 3}, "on_each_pair's_order": {"agree": 0, "disagree": 0, "too_close_to_tell": 3}, "mean_difference": -2.0, "mean_absolute_difference_as_percent_of_the_mean_size": null, "mean_absolute_difference_in_changes_between_members_as_percent_of_their_mean_size": null}}}, {"quantity": "the rise of the vertical absorption edge with electrons, at the undoped lattice, in eV", "methods_and_checks": ["Plane-wave PAW calculations in VASP 6.6.1 (our patched build) of ordered supercells with the undoped lattice, on r²SCAN's structures (with rVV10 in a layered host), with no spin–orbit coupling. Our own script unfolds their bands onto the host's. None of these functionals has the carriers' dynamical screening, which narrows a real doped crystal's gap, and only the hybrid has part of their exchange. The rise of the absorption edge, or of the Fermi level over the valence edge, missed our check: for 10 donors in oxides and GaN, HSE06's was always above the measured one, by a median of 0.24 eV, or 82%, and the meta-GGAs' by 0.23 to 0.29 eV. It had the right order in 39 of the 41 pairs of one lab's samples that differ by over 0.05 eV."], "members": [{"member": "C", "note": "It lowers its site's symmetry to the point group m. Here the host is distorted throughout the cell, which changes its bands too. In HSE06 its carriers are neither clearly free nor clearly bound. In r²SCAN, TASK and LAK its effect on the Fermi level is uncertain. In HSE06 and r²SCAN a band edge isn't well defined. In r²SCAN, TASK and LAK it mixes so much with the band that its mass is rough.", "r²SCAN": 1.948, "TASK": 1.877, "LAK": 1.87}, {"member": "Si", "note": "In r²SCAN a band edge isn't well defined.", "HSE06": 2.113, "r²SCAN": 2.138, "TASK": 2.085, "LAK": 2.053}, {"member": "Ge", "note": "In r²SCAN a band edge isn't well defined.", "HSE06": 2.156, "r²SCAN": 2.176, "TASK": 2.131, "LAK": 2.105}, {"member": "Sn", "note": "In r²SCAN a band edge isn't well defined.", "HSE06": 2.187, "r²SCAN": 2.208, "TASK": 2.161, "LAK": 2.15}], "agreement": {"margin": 0.03, "all methods": {"on_each_member's_sign": {"agree": 4, "disagree": 0}, "on_each_pair's_order": {"agree": 5, "disagree": 0, "too_close_to_tell": 1}}, "TASK against r²SCAN": {"on_each_member's_sign": {"agree": 4, "disagree": 0}, "on_each_pair's_order": {"agree": 5, "disagree": 0, "too_close_to_tell": 1}, "mean_difference": -0.054, "mean_absolute_difference_as_percent_of_the_mean_size": 2.6, "mean_absolute_difference_in_changes_between_members_as_percent_of_their_mean_size": 10.3}, "LAK against r²SCAN": {"on_each_member's_sign": {"agree": 4, "disagree": 0}, "on_each_pair's_order": {"agree": 6, "disagree": 0}, "mean_difference": -0.073, "mean_absolute_difference_as_percent_of_the_mean_size": 3.4, "mean_absolute_difference_in_changes_between_members_as_percent_of_their_mean_size": 10.8}, "HSE06 against r²SCAN": {"on_each_member's_sign": {"agree": 3, "disagree": 0}, "on_each_pair's_order": {"agree": 3, "disagree": 0}, "mean_difference": -0.022, "mean_absolute_difference_as_percent_of_the_mean_size": 1.0, "mean_absolute_difference_in_changes_between_members_as_percent_of_their_mean_size": 7.1}}}, {"quantity": "the lattice's mean linear strain over the dopants' density, in Å³", "methods_and_checks": ["r²SCAN in VASP 6.6.1 (our patched build): the stress of an ordered supercell, relaxed at the undoped lattice, over the host's stiffness. Against measured lattices, for 17 dopants in Si, Ge, diamond, GaAs, GaSb and two oxides, the median error in the strain over the dopants' density was 0.25 Å³, or 9%, with every sign right, which passed our check. In those oxides, Nb's in SrTiO₃ was 1% too large, and Sn's in In₂O₃ 37% too small. It has no layered host."], "members": [{"member": "C", "note": "It lowers its site's symmetry to the point group m. Here the host is distorted throughout the cell, which changes its bands too. In HSE06 its carriers are neither clearly free nor clearly bound. In r²SCAN, TASK and LAK its effect on the Fermi level is uncertain. In HSE06 and r²SCAN a band edge isn't well defined. In r²SCAN, TASK and LAK it mixes so much with the band that its mass is rough.", "r²SCAN": -4.45}, {"member": "Si", "note": "In r²SCAN a band edge isn't well defined.", "r²SCAN": -4.26}, {"member": "Ge", "note": "In r²SCAN a band edge isn't well defined.", "r²SCAN": -2.38}, {"member": "Sn", "note": "In r²SCAN a band edge isn't well defined.", "r²SCAN": 0.65}]}, {"quantity": "the scattering potential for electrons, in eV Å³", "methods_and_checks": ["Plane-wave PAW calculations in VASP 6.6.1 (our patched build) of ordered supercells with the undoped lattice, on r²SCAN's structures (with rVV10 in a layered host), with no spin–orbit coupling. Our own script unfolds their bands onto the host's. The array folds host states near the conduction edge onto each other, and the dopant's self-consistent potential mixes them. The scattering potential is the root-mean-square matrix element between those that first become nearly level, about 1.44 eV from the edge and 0.55 Å⁻¹ apart, times the cell's volume. Where a second band is nearly level at the same wavevector, the mean includes the element with it too, which may be zero by symmetry. In the Born approximation the rate of scattering between them goes as its square. It isn't a mobility, and says nothing of scattering between other states. It's left out where the dopant mixes them strongly with further levels. It hasn't been checked against measurements."], "members": [{"member": "C", "note": "It lowers its site's symmetry to the point group m. Here the host is distorted throughout the cell, which changes its bands too. In HSE06 its carriers are neither clearly free nor clearly bound. In r²SCAN, TASK and LAK its effect on the Fermi level is uncertain. In HSE06 and r²SCAN a band edge isn't well defined. In r²SCAN, TASK and LAK it mixes so much with the band that its mass is rough.", "TASK": 61.0, "LAK": 56.0}, {"member": "Si", "note": "In r²SCAN a band edge isn't well defined.", "HSE06": 35.0, "TASK": 36.0, "LAK": 34.0}, {"member": "Ge", "note": "In r²SCAN a band edge isn't well defined.", "HSE06": 60.0, "TASK": 63.0, "LAK": 55.0}, {"member": "Sn", "note": "In r²SCAN a band edge isn't well defined.", "HSE06": 49.0, "TASK": 52.0, "LAK": 40.0}], "agreement": {"margin": 10.0, "all methods": {"on_each_member's_sign": {"agree": 4, "disagree": 0}, "on_each_pair's_order": {"agree": 3, "disagree": 0, "too_close_to_tell": 3}}, "LAK against TASK": {"on_each_member's_sign": {"agree": 4, "disagree": 0}, "on_each_pair's_order": {"agree": 3, "disagree": 0, "too_close_to_tell": 3}, "mean_difference": -6.75, "mean_absolute_difference_as_percent_of_the_mean_size": 12.7, "mean_absolute_difference_in_changes_between_members_as_percent_of_their_mean_size": 36.7}, "HSE06 against TASK": {"on_each_member's_sign": {"agree": 3, "disagree": 0}, "on_each_pair's_order": {"agree": 3, "disagree": 0}, "mean_difference": -2.33, "mean_absolute_difference_as_percent_of_the_mean_size": 4.6, "mean_absolute_difference_in_changes_between_members_as_percent_of_their_mean_size": 7.4}}}]}